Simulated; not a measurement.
{"formula": "Pt4ZnSi3", "space_group": "Pm", "property": "orbital make-up of the electronic states", "method": {"name": "r²SCAN, with Löwdin's projections of the states", "program": "our DFT code", "known_error": "In our tests on 61 crystals, our DFT code and VASP agreed within 0.05 eV on a centre and 1 point on a share nine times in ten, but another choice of orbitals often changes a share by 10 to 60% of itself, and typically moves a centre by 0.1 eV, or by 0.3 for an early metal's d and 0.7 for a metal's p."}, "notes": ["Our DFT code projects the states on free atoms' orbitals, made orthogonal by Löwdin's method, and our own script averages over energy, so counts and shares are approximate.", "A shell's centre is the mean energy of the middle 80% of its filled states, over all its element's atoms, and its marks are the means around their 10% and 90% points. Its count includes its share of the bonds, so a formally empty shell has one too.", "In our tests against measurement (in arXiv:1505.05245 and arXiv:2007.11150), r²SCAN put the d states of Zn and Cd 1.6 to 3.2 eV too high.", "Energies are from the Fermi level, and states are counted down to −12 eV, or −17 for Zn 3d and Si 3p. A shell may have gaps between its marks, so its centre is a mean and needn't be a level. Weight in a distant band can pull a mark far out, and the centre too.", "Densities of states are of both spins, and are converged to about 5%, except beside narrow peaks and in dips. Those at the Fermi level are averaged over about 0.1 eV, so beside a steep edge they take in its tail.", "The rest of the states lies in shells that aren't named, such as most elements' outer s, or in no orbital, as between the atoms. Most metals' empty p shells aren't projected on, so their neighbours' counts and shares take in part of that weight.", "These states are calculated without spin–orbit coupling, which would split Pt 5d."], "structure": {"cell": {"a": 5.585, "b": 3.512, "c": 6.149, "beta": 89.82}, "sites": [["Pt", "1a", 0, 0, 0], ["Pt", "1a", 0.4914, 0, 0.0827], ["Pt", "1b", 0.0081, 0.5, 0.5856], ["Pt", "1b", 0.4892, 0.5, 0.461], ["Zn", "1a", 0.6865, 0, 0.7002], ["Si", "1a", 0.1837, 0, 0.3658], ["Si", "1b", 0.3335, 0.5, 0.8478], ["Si", "1b", 0.8153, 0.5, 0.2104]], "relaxed_in": "r²SCAN", "starting_structure": "a guess, made by putting other elements into another crystal's structure, and relaxing or resizing it with learned potentials"}, "values": {"filled_shells": {"Pt 5d": {"electrons_per_atom": 9.0, "centre_eV": -4.39, "lower_mark_eV": -7.0, "upper_mark_eV": -2.2}, "Zn 3d": {"electrons_per_atom": 10.0, "centre_eV": -7.35, "lower_mark_eV": -7.7, "upper_mark_eV": -5.9}, "Si 3p": {"electrons_per_atom": 2.8, "centre_eV": -4.78, "lower_mark_eV": -8.4, "upper_mark_eV": -1.0}}, "states_at_the_fermi_level_per_eV_per_atom": 0.21, "mean_states_per_eV_per_atom_in_ranges_from_the_fermi_level": {"−1.5 to 0 eV": 0.33, "−0.3 to 0 eV": 0.19, "0 to 0.3 eV": 0.2, "0 to 1.5 eV": 0.22}, "shares_at_the_fermi_level_percent": {"Pt 5d": 44, "Si 3p": 31, "the rest": 24}, "states_at_the_fermi_level_per_eV_per_atom_of_its_element": {"Pt 5d": 0.18, "Zn 3d": 0.005, "Si 3p": 0.17}}, "ground_state": {"method": "r²SCAN", "program": "our DFT code", "energy_above_hull_meV_per_atom": 0, "magnetic_order": "none"}, "notes_on_the_results": {"notes": ["Within 1.5 eV of the Fermi level the density of states, per eV and atom and averaged over about 0.1 eV, is highest (0.45) at −0.95 eV. Within 1.5 eV of the Fermi level it is lowest (0.19) at −0.20 eV."]}, "run_times": {"this_property": ["Our DFT code, r²SCAN single point with density of states (8 atoms, 420 k-points, 2,508-point k-mesh for the density of states): 44 s on 16 vCPUs (AMD EPYC)."]}}